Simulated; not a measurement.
{"material": "amorphous Sb₃₄Ge₃₁Te₃₅", "nominal_atomic_percent": {"Ge": 31.0, "Sb": 34.0, "Te": 35.0}, "how_its_cells_were_made": "A learned potential (a NEP) cooled 6 melts of about 100 atoms (starting temperature 1200 K) at 0.7 K/ps, under 0.3 GPa, and another, PET-MAD, annealed them. VASP, in r²SCAN+rVV10 without spin, then relaxed each glass's atoms and volume at 0 K. The melts were cooled under a load, which was chosen to bring six trial glasses near their measured densities. So fast a quench leaves more disorder than a real glass has, and the composition may really crystallise or unmix.", "cell": "Number 4 of 6. One cell's values scatter about the glass's.", "atoms_in_the_cell": {"Ge": 31, "Sb": 34, "Te": 35}, "structure": {"method": "A learned potential's quench, last relaxed in r²SCAN+rVV10 by our DFT code.", "cubic_cell_side_angstrom": 14.653, "positions_angstrom": {"Ge": [[14.01, 13.91, 1.89], [2.24, 3.48, 14.01], [4.33, 14.16, 6.08], [10.97, 13.56, 10.48], [5.36, 8.06, 3.18], [10.17, 7.05, 13.47], [5.87, 1.34, 14.41], [1.62, 1.68, 8.37], [2.95, 11.01, 13.02], [1.23, 5.25, 6.19], [3.1, 8.1, 12.62], [3.01, 14.3, 8.15], [6.62, 3.36, 10.5], [8.01, 12.09, 3.67], [2.76, 3.64, 9.35], [0.24, 6.16, 4.03], [8.48, 10.93, 9.02], [10.63, 7.5, 8.89], [9.76, 5.19, 9.39], [13.16, 7.52, 8.59], [8.99, 8.85, 10.22], [3.92, 11.24, 2.42], [7.85, 5.47, 10.92], [4.27, 3.39, 11.26], [13.63, 5.43, 13.93], [0.61, 2.62, 2.37], [13.97, 11.92, 12.78], [10.53, 8.86, 6.62], [11.24, 10.32, 2.94], [3.96, 11.93, 4.9], [8.44, 4.49, 7.46]], "Sb": [[10.04, 2.91, 12.99], [8.66, 5.32, 2.98], [0.02, 9.42, 9.8], [12.24, 11.59, 9.19], [1.97, 11.84, 8.68], [6.44, 2.77, 7.9], [13.15, 9.31, 12.25], [6.21, 13.11, 0.13], [7.7, 1.64, 4.41], [6.37, 8.81, 12.91], [9.32, 9.54, 12.82], [0.32, 8.84, 3.52], [3.47, 6.64, 6.29], [6.56, 7.68, 10.18], [11.32, 3.27, 10.41], [8.38, 2.66, 1.81], [10.26, 11.5, 7.12], [12.9, 9.03, 1.24], [1.02, 5.37, 10.36], [8.32, 5.14, 13.48], [6.59, 13.88, 7.59], [12.98, 2.64, 3.94], [6.5, 4.74, 4.75], [4.73, 5.08, 8.32], [10.05, 1.02, 9.03], [2.92, 1.18, 2.56], [13.94, 5.02, 8.08], [3.96, 1.98, 5.1], [4.12, 5.67, 3.6], [14.21, 13.11, 7.72], [1.22, 2.53, 5.87], [14.04, 0.72, 9.49], [5.9, 11.13, 8.22], [11.5, 14.05, 3.11]], "Te": [[0.09, 1.16, 0.19], [12.01, 6.23, 11.77], [2.77, 8.88, 1.92], [9.46, 8.75, 4.2], [3.63, 1.36, 12.82], [5.24, 3.27, 1.52], [1.06, 13.99, 3.9], [8.57, 12.65, 10.99], [3.33, 12.91, 0.39], [7.67, 1.55, 12.15], [12.45, 5.39, 4.36], [9.22, 14.08, 5.31], [12.21, 13.89, 12.79], [0.15, 11.69, 0.66], [1.07, 5.13, 1.68], [6.24, 10.41, 1.51], [7.1, 7.04, 1.36], [1.49, 12.94, 11.65], [12.7, 11.8, 4.54], [13.16, 8.78, 6.28], [4.05, 5.38, 12.98], [6.17, 14.0, 2.89], [0.55, 7.85, 13.63], [7.41, 6.76, 6.57], [2.69, 8.33, 9.98], [5.4, 11.31, 11.96], [11.35, 2.35, 1.59], [11.36, 6.63, 1.16], [4.97, 14.58, 9.86], [0.11, 3.37, 12.21], [12.27, 1.3, 7.34], [9.82, 3.26, 5.64], [2.04, 10.58, 6.02], [6.18, 10.51, 5.45], [10.11, 12.24, 1.41]]}}, "density": {"method": "The volume that VASP's r²SCAN+rVV10 gave after the learned potential's quench.", "known_error": "It was about 4% under the measured density in 32 chalcogenide glasses and films.", "g_per_cm3": 5.73}, "thermal_conductivity": {"method": "Calculated by the harmonic theory of Allen and Feldman, in r²SCAN+rVV10 without spin, by our plane-wave PAW DFT code. That relaxed the cell's atoms again at its volume, to 0.003 eV/Å, and found its force constants by perturbation theory, at 300 eV and Γ. They were interpolated to 4×4×4 wavevectors. The long-ranged forces of the Born charges are left out in this cell, and the levels there are smeared by 0.05 eV. A mode's diffusivity sums its couplings to the others by the heat flux, and we gave that sum's delta function a Gaussian's standard deviation of 0.31 meV, which is four spacings of the lower half of the modes. The modes have Bose–Einstein statistics, and the structure is frozen at every temperature. Anharmonicity, the long free paths of sound waves, any electrons' heat and a film's interfaces are left out.", "known_error": "It usually reads low, and it failed its check on changes. For about 35 chalcogenide glasses and films at room temperature, it gave a median of about 0.75 of the measured value, and 0.6 to 1.15 for eight in ten. Most bulk selenides read about 0.7, as did Ge₂Sb₂Te₅, the best-measured film, while one laboratory's films and two Te-rich glasses mostly read high. It followed the changes among bulk Ge–Ga–Se glasses, but among like tellurides it did worse than assuming none. Other temperatures are unchecked, and many such glasses soften or crystallise below 600 K.", "at_300_k_w_per_m_k": 0.159, "along_x_y_and_z_at_300_k_w_per_m_k": [0.157, 0.17, 0.15], "by_temperature_w_per_m_k": {"100 K": 0.149, "150 K": 0.155, "200 K": 0.157, "250 K": 0.158, "300 K": 0.159, "400 K": 0.16, "500 K": 0.16, "600 K": 0.16}, "notes_on_the_results": {"cautions": ["Its response to a field was very uneven, or off by over 10% by the program's estimate, so it was run again without the field."]}}, "run_times": ["r²SCAN+rVV10 relaxation, perturbation theory with a field and Allen–Feldman sums in our DFT code (100 atoms): 1,087 s on 16 vCPUs (AMD EPYC).", "r²SCAN+rVV10 relaxation, perturbation theory and Allen–Feldman sums in our DFT code (100 atoms): 950 s on 16 vCPUs (AMD EPYC)."]}